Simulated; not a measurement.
{"material": "amorphous Zr₀.₆La₀.₄O₁.₈ on GaN", "family": "amorphous insulators on GaN and silicon carbide", "design": {"channel": "GaN", "host": "Zr", "guest": "La", "share": 0.4, "nitrogen": 0}, "what": "one cell of amorphous Zr₀.₆La₀.₄O₁.₈", "formula": "La14Zr21O63", "method": "Quenched from the melt with the learned potential PET-MAD, which also gave the vibrations, and relaxed with its cell in r²SCAN (our DFT code). The gap with vibrations is from one snapshot, so its difference from the gap at rest is noisy. A gap is at Γ. It passes over one filled level for every 20 anions, and up to as many empty ones that are spread over fewer than ten atoms. The optical permittivity is from r²SCAN in VASP.", "check_against_measurements": {"summary": "Barriers for holes were compared with 18 photoemission values from three groups, mostly of simple oxides on GaN. A change of insulator within one group's values was 0.63 eV off, against 1.03 eV for predicting no change, but among the metal oxides alone it was hardly better than predicting no change. Barriers for electrons failed the same check (1.6 eV off, no better than no change), and oxynitrides, the interface's own dipole and the other properties are unchecked.", "properties": {"barrier for holes": {"bar": "missed, with an error in a change of 0.63 eV, where 0.5 was allowed and predicting no change gives 1.03", "least_change_taken_as_resolved": "0.65 eV"}}, "failed": {"barrier for electrons": "an error in a change of 1.63 eV, against a bar of 0.50 and 1.60 for predicting no change"}}, "known_limit": "Against 12 measured cases on GaN and SiC, ten of this method's conduction edges were within about 0.8 eV, as often high as low. MgO's was about 3 eV too low, and that of an oxide of Al and Ti 1.5 eV too high. So a change in the barrier for electrons between insulators was no better than predicting none.", "caveats": ["By our own rule, a cell is partly crystallised if its cations' strongest Bragg peak is over half a perfect crystal's. Glassy ones have 0.15 to 0.4 of it, and some lie between.", "The hybrid's gaps of these glasses can miss those of real films by about 2 eV either way. Silica's is 9.9 eV against a measured 8.9 (Afanas'ev and Stesmans, 2000), and MgO's barriers on GaN are 2.3 eV for holes and 0.1 for electrons, against a measured 1.2 and 2.8 (Supardan and colleagues, 2019)."], "quench_ps": 13.8, "partly_crystallised": false, "density_g_cm3": 5.841, "optical_permittivity_zz": 4.472, "gap_ev": {"r2scan": 4.067, "hse06": 5.12, "dielectric_dependent_pbe0": 5.636, "dielectric_dependent_pbe0_with_vibrations": 5.236}, "cations": {"La": {"anions_around": 7.714, "median_bond_angstrom": 2.529}, "Zr": {"anions_around": 6.238, "median_bond_angstrom": 2.111}}, "largest_force_left_ev_angstrom": 0.024, "structure_from_learned_potential": {"lattice_angstrom": [[11.12, 0.0, 0.0], [0.0, 11.12, 0.0], [0.0, 0.0, 11.12]], "sites_fractional": [["La", 0.0763, 0.1708, 0.9229], ["O", 0.6058, 0.6975, 0.9102], ["O", 0.289, 0.5538, 0.8577], ["O", 0.9016, 0.9485, 0.3059], ["La", 0.3181, 0.9824, 0.763], ["Zr", 0.5284, 0.8652, 0.9432], ["Zr", 0.8266, 0.5646, 0.5076], ["Zr", 0.8067, 0.9152, 0.4561], ["O", 0.4285, 0.7962, 0.5994], ["O", 0.8911, 0.4883, 0.9247], ["O", 0.4785, 0.3757, 0.558], ["Zr", 0.4896, 0.4746, 0.4108], ["O", 0.6792, 0.1633, 0.9778], ["O", 0.64, 0.5815, 0.4298], ["O", 0.9571, 0.2317, 0.3595], ["Zr", 0.4998, 0.2056, 0.9596], ["Zr", 0.0305, 0.09, 0.6096], ["O", 0.4997, 0.0957, 0.1423], ["La", 0.2794, 0.3557, 0.7134], ["Zr", 0.8051, 0.2405, 0.4657], ["O", 0.6574, 0.8802, 0.0759], ["O", 0.7092, 0.1679, 0.3262], ["O", 0.1837, 0.9168, 0.1791], ["O", 0.8994, 0.538, 0.1964], ["Zr", 0.5757, 0.7986, 0.2228], ["La", 0.2098, 0.8551, 0.4872], ["O", 0.6153, 0.3754, 0.8834], ["O", 0.8146, 0.7917, 0.7747], ["Zr", 0.7775, 0.3465, 0.9861], ["La", 0.7585, 0.0775, 0.7596], ["La", 0.9601, 0.7274, 0.2695], ["O", 0.3419, 0.567, 0.3894], ["O", 0.116, 0.7006, 0.1099], ["O", 0.4216, 0.8494, 0.1054], ["La", 0.4847, 0.5285, 0.9863], ["La", 0.0619, 0.0869, 0.2544], ["O", 0.8011, 0.4145, 0.3912], ["Zr", 0.7106, 0.5275, 0.2402], ["O", 0.9819, 0.0398, 0.061], ["O", 0.6056, 0.9388, 0.801], ["La", 0.6256, 0.7332, 0.6915], ["O", 0.1475, 0.692, 0.377], ["O", 0.483, 0.116, 0.4071], ["O", 0.9525, 0.6211, 0.6469], ["O", 0.1106, 0.3691, 0.8353], ["Zr", 0.9745, 0.3823, 0.2593], ["Zr", 0.5916, 0.3925, 0.7004], ["O", 0.6901, 0.503, 0.0633], ["O", 0.7081, 0.2661, 0.6298], ["O", 0.9923, 0.5093, 0.4332], ["O", 0.9971, 0.8937, 0.5533], ["O", 0.3517, 0.0229, 0.5525], ["Zr", 0.1741, 0.5083, 0.4498], ["O", 0.2267, 0.3223, 0.5113], ["Zr", 0.3244, 0.0197, 0.0985], ["La", 0.1156, 0.5394, 0.9692], ["O", 0.4316, 0.0303, 0.9357], ["O", 0.3868, 0.7912, 0.8492], ["O", 0.9629, 0.0134, 0.7637], ["O", 0.874, 0.2498, 0.8597], ["O", 0.2698, 0.1372, 0.2542], ["O", 0.4504, 0.2519, 0.7862], ["O", 0.9587, 0.2557, 0.5967], ["O", 0.4882, 0.5572, 0.7253], ["O", 0.2275, 0.5494, 0.6195], ["Zr", 0.3284, 0.6692, 0.7222], ["O", 0.1453, 0.0683, 0.4574], ["La", 0.8041, 0.6838, 0.9766], ["La", 0.2979, 0.6914, 0.2166], ["O", 0.5143, 0.6246, 0.1978], ["La", 0.9338, 0.41, 0.7311], ["O", 0.7364, 0.7063, 0.221], ["Zr", 0.3038, 0.1739, 0.4374], ["O", 0.0385, 0.7426, 0.8852], ["O", 0.732, 0.5137, 0.6598], ["O", 0.4241, 0.8367, 0.3484], ["Zr", 0.0722, 0.8639, 0.0248], ["O", 0.8329, 0.7349, 0.4566], ["O", 0.1568, 0.4202, 0.2872], ["Zr", 0.9825, 0.7862, 0.7122], ["O", 0.6571, 0.9103, 0.5698], ["O", 0.2907, 0.1965, 0.0221], ["O", 0.9063, 0.8252, 0.0876], ["O", 0.2895, 0.4969, 0.0958], ["O", 0.6528, 0.9192, 0.3394], ["O", 0.5935, 0.3935, 0.2846], ["O", 0.3857, 0.318, 0.3249], ["La", 0.7769, 0.0357, 0.1427], ["O", 0.4694, 0.328, 0.0904], ["O", 0.8391, 0.0711, 0.545], ["Zr", 0.5031, 0.937, 0.4756], ["O", 0.1887, 0.8038, 0.6869], ["O", 0.0882, 0.2906, 0.1228], ["Zr", 0.5401, 0.2176, 0.2669], ["O", 0.1988, 0.9795, 0.949], ["O", 0.8408, 0.2993, 0.1432], ["Zr", 0.2764, 0.3271, 0.1627], ["O", 0.1741, 0.1394, 0.7173]]}, "structure_after_r2scan": {"lattice_angstrom": [[11.37, 0.12, 0.001], [0.12, 10.679, 0.167], [0.001, 0.167, 11.402]], "sites_fractional": [["La", 0.0768, 0.1742, 0.918], ["O", 0.6201, 0.6992, 0.9132], ["O", 0.2886, 0.537, 0.85], ["O", 0.8999, 0.9437, 0.3052], ["La", 0.3246, 0.9851, 0.7668], ["Zr", 0.5338, 0.8692, 0.9479], ["Zr", 0.8193, 0.5766, 0.5053], ["Zr", 0.7781, 0.9388, 0.4379], ["O", 0.4339, 0.7864, 0.6033], ["O", 0.885, 0.4855, 0.9251], ["O", 0.4793, 0.3876, 0.5547], ["Zr", 0.4877, 0.4765, 0.399], ["O", 0.6765, 0.1622, 0.9954], ["O", 0.6362, 0.5823, 0.4221], ["O", 0.9594, 0.233, 0.3519], ["Zr", 0.5057, 0.2097, 0.959], ["Zr", 0.0392, 0.0873, 0.6103], ["O", 0.4864, 0.1005, 0.1499], ["La", 0.2748, 0.3568, 0.7089], ["Zr", 0.8168, 0.2454, 0.4685], ["O", 0.6542, 0.8812, 0.0791], ["O", 0.7204, 0.1407, 0.3513], ["O", 0.1875, 0.9114, 0.1729], ["O", 0.8935, 0.537, 0.1885], ["Zr", 0.5676, 0.7945, 0.2247], ["La", 0.2142, 0.8366, 0.5029], ["O", 0.6203, 0.3703, 0.8786], ["O", 0.8133, 0.8224, 0.7742], ["Zr", 0.7757, 0.3402, 0.9861], ["La", 0.765, 0.0624, 0.7493], ["La", 0.9585, 0.724, 0.2762], ["O", 0.3326, 0.559, 0.3799], ["O", 0.1065, 0.694, 0.1115], ["O", 0.424, 0.8428, 0.1044], ["La", 0.4848, 0.5339, 0.9741], ["La", 0.0655, 0.0713, 0.2665], ["O", 0.8044, 0.4221, 0.3904], ["Zr", 0.7074, 0.5216, 0.2427], ["O", 0.9975, 0.0459, 0.0666], ["O", 0.5974, 0.9507, 0.8035], ["La", 0.6303, 0.7367, 0.7032], ["O", 0.1461, 0.7005, 0.3684], ["O", 0.4797, 0.113, 0.4174], ["O", 0.936, 0.6297, 0.6528], ["O", 0.1006, 0.3752, 0.8196], ["Zr", 0.9797, 0.3772, 0.2363], ["Zr", 0.5871, 0.3891, 0.6963], ["O", 0.6881, 0.4928, 0.0686], ["O", 0.7134, 0.266, 0.6262], ["O", 0.9887, 0.5348, 0.4347], ["O", 0.0264, 0.8908, 0.569], ["O", 0.3462, 0.0169, 0.5529], ["Zr", 0.168, 0.5081, 0.4441], ["O", 0.2305, 0.3235, 0.5097], ["Zr", 0.3208, 0.0219, 0.0971], ["La", 0.1153, 0.5311, 0.9675], ["O", 0.4299, 0.0346, 0.9421], ["O", 0.4044, 0.7797, 0.8547], ["O", 0.9743, 0.01, 0.765], ["O", 0.8681, 0.2388, 0.8608], ["O", 0.2614, 0.1373, 0.2539], ["O", 0.4497, 0.2574, 0.7864], ["O", 0.9609, 0.261, 0.5902], ["O", 0.4951, 0.5555, 0.739], ["O", 0.2334, 0.5679, 0.6041], ["Zr", 0.3332, 0.6668, 0.7277], ["O", 0.1479, 0.0684, 0.4583], ["La", 0.8064, 0.6805, 0.9925], ["La", 0.2914, 0.693, 0.2135], ["O", 0.5171, 0.6119, 0.2124], ["La", 0.918, 0.4132, 0.7329], ["O", 0.7333, 0.7067, 0.2228], ["Zr", 0.3015, 0.1735, 0.4315], ["O", 0.0331, 0.7419, 0.8902], ["O", 0.7237, 0.5207, 0.6526], ["O", 0.4165, 0.8302, 0.3496], ["Zr", 0.0735, 0.8629, 0.0256], ["O", 0.8227, 0.7537, 0.4557], ["O", 0.1535, 0.4103, 0.2891], ["Zr", 0.9798, 0.7963, 0.7222], ["O", 0.6495, 0.9189, 0.569], ["O", 0.2793, 0.2002, 0.0261], ["O", 0.9053, 0.8342, 0.0867], ["O", 0.2905, 0.5087, 0.0924], ["O", 0.6299, 0.9183, 0.3394], ["O", 0.6019, 0.3744, 0.2925], ["O", 0.3922, 0.3128, 0.3154], ["La", 0.7954, 0.0302, 0.129], ["O", 0.4605, 0.339, 0.0725], ["O", 0.8515, 0.0629, 0.5474], ["Zr", 0.4927, 0.9238, 0.4795], ["O", 0.2055, 0.8091, 0.7087], ["O", 0.0914, 0.3328, 0.0956], ["Zr", 0.5505, 0.1971, 0.2801], ["O", 0.2021, 0.9748, 0.9477], ["O", 0.8518, 0.2774, 0.1357], ["Zr", 0.2817, 0.332, 0.159], ["O", 0.1766, 0.1411, 0.717]]}, "run_times": ["r²SCAN and HSE06 on the channel's crystal in our DFT code (4 atoms): 11 s on 16 vCPUs (Intel Xeon).", "melt, quench and vibrations of the glass with PET-MAD, 6 runs (98 atoms): 708 to 824 s each on 4 vCPUs (Intel Xeon).", "r²SCAN relaxation of the glass in our DFT code, 6 runs (98 atoms): 171 to 575 s each on 16 vCPUs (AMD EPYC, Intel Xeon).", "levels of the glass in our DFT code, once with HSE06 and twice with dielectric-dependent PBE0, 6 runs (98 atoms): 228 to 655 s each on 16 vCPUs (AMD EPYC, Intel Xeon).", "melt and quench of the insulator on the channel with PET-MAD, 10 runs (275 atoms): 872 to 2,039 s each on 16 vCPUs (AMD EPYC, Intel Xeon).", "r²SCAN relaxation of the stack in our DFT code, 10 runs (365 atoms): 329 to 587 s each on 16 vCPUs (AMD EPYC)."]}